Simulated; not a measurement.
{"formula": "CoS", "space_group": "P6_3/m", "property": "relaxed structure and formation energy", "method": {"name": "r²SCAN", "program": "dft", "known_error": "On magnetic metals in our tests, it missed measured formation enthalpies by 0.08 eV per atom and volumes by 2% on average. Its competing phases and elements may have used any of our builds. Put on one zero, their energies agreed within 0.13 meV per atom in nine of ten, but about one magnetic run in fifty ended in another state."}, "notes": ["A learned potential took the relaxation's first steps, and DFT finished it. No distortion of lower symmetry was looked for, except any that an order of spins or orbitals brings, so the crystal may be unstable against one.", "The hull is built from a list of measured and predicted phases of these elements, in the same method. Most of those were relaxed by a learned potential and then loosely by DFT, which in a few left the potential's cell as it was.", "In our tests the cohesive energies of 22 transition metals missed by 0.4 eV per atom on average, and a compound carries its elements' errors in proportion.", "The states at the Fermi level are averaged over about 0.1 eV.", "Without a U, r²SCAN can turn an insulating sulfide or selenide with moments into a metal, as r²SCAN did GaV₄S₈ in our tests, though most such metals had no gap in HSE06 either.", "r²SCAN can give a metal moments that are too large, or that the real one lacks, and can choose the wrong order."], "values": {"formation_energy_eV_per_atom": -0.381, "energy_above_hull_meV_per_atom": 129, "cohesive_energy_eV_per_atom": 4.22, "band_gap_eV": 0.0, "states_at_fermi_level_per_eV_per_atom": 0.36, "unenhanced_sommerfeld_coefficient_mJ_per_K2_per_mol_of_atoms": 0.84, "density_g_per_cm3": 4.06, "volume_Å3_per_atom": 18.61, "magnetic_order": "antiferromagnetic", "kind_of_order_is_decided_in_this_method": true, "net_moment_μB_per_formula_unit": 0.0, "dimensions_of_bonding": 3, "is_polar": false, "nearest_neighbours_Å": {"Co–S": 2.18}, "neighbours": {"Co": "4 S (1 at 2.18, 2 at 2.19 and 1 at 2.20 Å) and 2 Co at 2.58 Å [CoS₄ tetrahedron, angles 106 to 115°]", "S": "4 Co (1 at 2.18, 2 at 2.19 and 1 at 2.20 Å)"}, "lowest_mixture_of_other_formulas": [{"formula": "Co3S4", "space_group": "Fd-3m", "share_of_atoms": 0.875, "formation_energy_eV_per_atom": -0.541, "structure_is_from": "the Materials Project"}, {"formula": "Co", "share_of_atoms": 0.125}], "energy_above_that_mixture_meV_per_atom": 92}, "measured": ["Measured on CoS (P63/mmc): cohesive energy 4.1 eV per atom.", "Measured on CoS (P63/mmc): cohesive energy 805 kJ/mol (heats of formation).", "Measured on CoS (phase not stated): density 5.45 g/cm³ (described as amorphous powder).", "Measured on CoS (amorphous): density 5.45 g/cm³.", "Measured on CoS (P63/mmc): density 5.95 g/cm³.", "Measured on CoS (P63/mmc): formation enthalpy -80.8 kJ/mol (298 K).", "Measured on CoS (α): formation enthalpy -19.8 kcal/mol (298 K).", "Measured on CoS (P63/mmc): volume 12.66 Å³/atom (diffraction)."], "structure": {"cell": {"a": 8.368, "c": 3.682}, "sites": [["Co", "6h", 0.0462, 0.4231, 0.25], ["S", "6h", 0.1028, 0.7092, 0.25]], "relaxed_in": "r²SCAN", "before_relaxation": {"source": "a calculated one from the Alexandria database", "space_group": "P6_3/m", "cell": {"a": 8.294, "c": 3.529}, "sites": [["Co", "6h", 0.0419, 0.4229, 0.25], ["S", "6h", 0.1147, 0.714, 0.25]]}}, "notes_on_the_results": {"notes": ["Through its 4 S, Co shares edges with 2 Co, and corners with 8 Co (Co–S–Co 115 to 125°).", "The formation energy is relative to ferromagnetic fcc Co (lower in r²SCAN than its usual form) and orthorhombic S₈.", "The crystal lies 129 meV per atom above another structure of this formula, one from our own calculations in space group F-43m. That structure has a formation energy of −0.510 eV per atom and 17.7 Å³ per atom, and is listed with 2 atoms in its primitive cell. On its own mesh of k-points, that structure's gap is 0.8 eV in r²SCAN (a full calculation may find another magnetic order, and a gap that differs by about 1 eV).", "Another structure of this formula, one from the Materials Project in space group P6_3/mmc, lies 10 meV per atom above the crystal."]}, "run_times": {"relaxation_and_ground_state": ["The learned potential PET-OMat, first guess at the structure, which DFT may not use (12 atoms): 12 s on 4 vCPUs (AMD EPYC).", "r²SCAN single point, 8 runs (12 atoms): from 10 s (275 k-points, light settings) to 34 s (275 k-points, spin-polarised, light settings) on 4 vCPUs (AMD EPYC), summing to 2.4 min.", "r²SCAN single point, 25 runs (spin-polarised): from 7 s (12 atoms, 275 k-points, light settings) to 47 s (24 atoms, 216 k-points, light settings) on 16 vCPUs (AMD EPYC), summing to 8.6 min.", "r²SCAN relaxation, 9 runs (spin-polarised): from 8 s (12 atoms, 275 k-points, 4 steps) to 63 s (24 atoms, 120 k-points, 5 steps) on 16 vCPUs (AMD EPYC), summing to 4.0 min.", "r²SCAN single point with band energies (12 atoms, 504 k-points, bands at 132 k-points, spin-polarised): 42 s on 16 vCPUs (AMD EPYC).", "Together these used 3.7 vCPU-hours."]}}